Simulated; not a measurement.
{"title": "La dissolved in Rh", "series": ["Guests in Rh, on the host's site", "La in elemental metals, on the host's site"], "method": "Plane-wave PAW DFT in our DFT code, in a neutral periodic cell of the ideal crystal, of fixed size, at 0 K, with no zero-point energy or spin–orbit coupling. The learned potential PET-OMat-S 1.0 proposed starting structures, and gives none of the values. r²SCAN relaxed them with quicker settings: a 2×2×2 k-mesh, a smearing of 0.2 eV, coarser grids, larger cores for a host's late metals, and plane waves that fade out around 390 eV. r²SCAN's energies are single points at those structures, on a 6×6×6 mesh (interpolated from a coarser one) with that cutoff at 450 eV and a search for lower electronic and magnetic states, and are extrapolated from a smearing of 0.1 eV to none. PBEsol, RPBE and optB86b-vdW gave single points on the coarse mesh, with spin only where r²SCAN has moments and with those structures stretched to each one's own lattice, and take r²SCAN's correction for the mesh.", "definitions": "A solution energy is that of putting one guest atom in the crystal, and is positive where that costs energy. The guest comes from double hexagonal close-packed La. A removed host atom joins the host. A relaxation volume is by how much the defect would swell a free crystal, from the cell's pressure. The strain energy is roughly what that swelling would take off the solution energy, and hasn't been taken off. A route's highest saddle includes the making of any vacancy, and so is its activation energy in equilibrium, along its easiest direction. Routes and sites that aren't listed aren't compared, and may be lower.", "known_errors": "These solution energies haven't been checked against measurements. In metals, solutes' activation energies by vacancies were on average 6% off the measured ones, and their differences 74%. That misses our mark for the differences. In tests, a final mesh 1.6 times as dense moved 9 solution energies by 0.03 eV on average (0.9% of their size, and 0.06 eV at most). Cells of twice the size moved 15 solution energies by 0.05 eV on average (1.4% of their size, and 0.19 eV at most). VASP in our DFT code's place moved 9 solution energies by 0.01 eV on average (0.3% of their size, and 0.03 eV at most).", "host": {"name": "Rh", "structure": "face-centred cubic", "space_group": "Fm-3m (225)", "r²SCAN lattice constants, Å": [3.801, 3.801, 3.801], "r²SCAN bulk modulus, GPa": 280, "supercell": "108 sites, at least 11.4 Å from their images"}, "sites": {"on the Rh site": {"solution energy, eV": {"r²SCAN": 0.39, "PBEsol": 0.71, "RPBE": 0.39, "optB86b-vdW": 0.41}, "agreement": "r²SCAN, PBEsol, RPBE and optB86b-vdW put it from 0.39 to 0.71 eV, a spread of 82% of r²SCAN's value.", "in r²SCAN": {"guest's nearest atoms' distances, Å": {"Rh": [2.78, 2.78, 2.78, 2.78, 2.78, 2.78, 2.78, 2.78, 2.78, 2.78, 2.78, 2.78]}, "guest's Bader charge, e": 1.18, "guest's Bader volume, Å³": 15.5, "guest's moment, μB": 0.0, "relaxation volume, Å³": 13.4, "those distances in the perfect crystal, Å": {"Rh": [2.69, 2.69, 2.69, 2.69, 2.69, 2.69, 2.69, 2.69, 2.69, 2.69, 2.69, 2.69]}, "guest's distance from the site, Å": 0.0, "largest move of a host atom, Å": 0.09, "strain energy of the fixed cell, eV": 0.11, "atoms around the guest (x y z from it, Å)": "Rh 1.97 1.97 0.00; Rh 0.00 1.97 1.97; Rh 1.97 0.00 1.97; Rh -1.97 1.96 0.00; Rh 0.00 1.96 -1.97; Rh 1.97 0.00 -1.97; Rh -1.97 0.00 1.97; Rh 1.97 -1.97 0.00; Rh 0.00 -1.97 1.96; Rh -1.97 0.00 -1.97; Rh -1.97 -1.97 0.00; Rh 0.00 -1.97 -1.97"}}}, "compared": {"each route's highest saddle over the guest on its lowest site, eV": {"by vacancies": {"r²SCAN": 2.7, "PBEsol": 3.13, "RPBE": 2.52, "optB86b-vdW": 2.91}}}, "run_times": ["r²SCAN relaxation of the perfect supercell, in our DFT code (108 atoms): 53 s on 16 vCPUs (AMD EPYC).", "r²SCAN single points at the full cutoff, on the fine mesh with a search for lower electronic states, and on the coarse mesh, in our DFT code, 2 runs (108 atoms): 690 to 891 s each on 16 vCPUs (AMD EPYC).", "single points in PBEsol, RPBE, optB86b-vdW, in our DFT code, 2 runs (108 atoms): 174 to 383 s each on 8 vCPUs (AMD EPYC).", "relaxations of a reference crystal or molecule in each functional, in our DFT code, 4 runs (1 to 4 atoms): 6 to 47 s each on 8 vCPUs (AMD EPYC).", "a search for single sites' forms with the learned potential PET-OMat-S 1.0, which only proposes structures (108 atoms): 49 s on 4 vCPUs (Intel Xeon).", "r²SCAN relaxations of one site, in our DFT code (108 atoms): 64 s on 8 vCPUs (AMD EPYC)."]}